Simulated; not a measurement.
{"material": "amorphous SiO₂/largely crystalline HfO₂ with an oxide layer of 50% Ga and 50% Lu", "family": "dipole layers between amorphous silica and largely crystalline hafnia", "design": {"dopant": "Ga", "codopant": "Lu", "share": 50}, "added_cations_1e14_per_cm2": {"Ga": 3.63, "Lu": 3.63}, "method": "Learned potentials made this structure. NEP89 quenched the two films, and PET-MAD relaxed them, and then, with every mass set to 25 u, melted the middle of the stack at 5000 K, held it at 3200 K for 4.5 ps, cooled it to 1400 K in 9 ps and then to 100 K, and relaxed it. r²SCAN at 500 eV (PAW, Γ point, dipole correction) then relaxed it for up to 12 steps, towards 0.12 eV/Å. Atoms tagged 0 stayed where the potentials put them, and those tagged 2 moved as one body. The undoped stacks' and crystalline oxides' values were calculated beforehand in the DFT code, with the same PAW files. A threshold shift is the vacuum step of a blank, which is the same stack with a layer of HfO₂, less this stack's.", "check_against_measurements": "This method missed its check: for six elements, differences between mean shifts were 0.32 V off, where 0.25 was allowed and predicting no change gives 0.44. That supports a large change's direction, and not its size. The other quantities are unchecked. No measured shift was compared for Ga. No measured shift was compared for Lu.", "limits": "There is no silicon channel, gate metal or fixed charge, and the layer was put at the interface by hand. The potentials have no explicit long-range electrostatics. PET-MAD's energies favour large dipoles more than r²SCAN's do, so it probably exaggerates differences between layers. The slab's free faces can set its gap. The melt's height is fixed by an assumed volume for each oxide, which the added thickness mostly repeats.", "note": "This is one small glass. Its step scatters from glass to glass by 0.6 to 1.2 V, depending on the layer, so only the mean of many is a prediction. A state's shares are as the DFT code divides it among the atoms, and another division would give other shares.", "zero_of_the_shifts": "The blank only adds HfO₂ to HfO₂, which should shift nothing, yet its vacuum step lies 0.26 ± 0.05 V from that of the stack with no layer, for an unknown cause. So the zero of these shifts is unsure by about that much, and those from the blank were mostly more negative than the measured ones.", "threshold_shift_of_all_cells_V": {"mean": 0.022, "standard_error": 0.071, "cells": 127, "mean_from_the_stack_with_no_layer": 0.288}, "r2SCAN": {"vacuum_step_hafnia_less_silica_eV": -0.882, "slab_gap_eV": 4.24, "highest_filled_state_shares": {"O": 0.92, "Si": 0.02, "Hf": 0.0, "Lu": 0.03, "Ga": 0.02}, "lowest_empty_state_shares": {"O": 0.5, "Si": 0.05, "Hf": 0.37, "Lu": 0.05, "Ga": 0.04}, "threshold_shift_V": -0.384, "largest_force_left_eV_per_angstrom": 0.2, "dopants": {"Ga": {"effective_coordination_number": 3.89, "oxygen_bond_angstrom": 1.848, "share_of_its_oxygens_on_Si": 0.38, "share_of_its_oxygens_on_Hf": 0.46}, "Lu": {"effective_coordination_number": 4.82, "oxygen_bond_angstrom": 2.181, "share_of_its_oxygens_on_Si": 0.63, "share_of_its_oxygens_on_Hf": 0.37}}, "Si_O_Si_bridges": 39, "oxygens_on_one_Si": 18, "O_O_bonds": 0}, "structure_from_the_learned_potentials": {"cell_angstrom": [10.5, 10.5, 29.0], "elements": "O O Si O O O O O O Si Si O Si Si Si O O O Si O O O Si O O O Si Si O O Si O O O Si O Si O O Si O O O O O Si O Si O Si Si O O Si Si Si O O O O O Si O O O O Si Si O O O O Hf O O Hf Hf O O Hf O O O Hf O O O O O O O O O Hf O O O Hf Hf O O Hf O Hf O O Hf O Hf O Hf O O O Hf O Hf Hf O O O O O Hf Hf O Hf Hf Hf Hf O O O O O O Hf O O O O Hf O O O O O Lu Ga Lu O O O O Ga O Lu Ga Lu O O O Ga O", "tags": "01111011100000101111101111100001011011100010001001100011011011101101010121122121111122211211222211222111122221212111122222112112111111221122222211111111111111111111", "positions_angstrom": [[4.499, 5.243, 8.172], [2.173, 3.28, 12.633], [10.209, 4.764, 11.242], [5.895, 7.53, 13.135], [1.77, 9.517, 11.906], [5.368, 9.921, 8.002], [5.16, 4.015, 10.515], [8.401, 8.152, 10.15], [6.367, 6.323, 10.039], [0.792, 3.009, 8.823], [7.914, 2.068, 6.549], [8.447, 5.785, 8.682], [2.76, 0.124, 5.808], [0.438, 2.083, 6.038], [8.0, 6.557, 10.024], [2.792, 8.955, 5.395], [2.968, 7.196, 12.52], [7.257, 6.345, 14.81], [0.118, 7.001, 15.975], [9.021, 5.866, 11.103], [1.601, 7.538, 10.194], [0.823, 3.657, 5.654], [1.709, 9.119, 10.317], [5.722, 1.025, 10.002], [1.888, 2.571, 9.906], [10.073, 3.525, 9.94], [2.091, 2.194, 11.503], [3.788, 9.513, 8.196], [1.086, 4.467, 8.104], [6.609, 2.054, 5.544], [2.963, 7.455, 6.226], [3.684, 6.078, 10.363], [4.731, 3.863, 5.918], [9.976, 3.824, 12.522], [4.986, 5.42, 9.744], [4.02, 1.155, 5.39], [2.389, 6.523, 11.187], [9.654, 8.063, 15.252], [0.238, 9.624, 9.794], [8.201, 5.135, 7.225], [9.337, 1.757, 5.795], [6.716, 5.608, 6.656], [4.564, 6.103, 14.901], [8.079, 3.522, 7.253], [2.84, 0.066, 7.428], [6.01, 0.874, 8.418], [5.106, 9.915, 12.059], [5.057, 2.26, 6.076], [9.622, 5.495, 6.455], [9.255, 9.505, 10.525], [4.93, 0.884, 11.458], [3.342, 8.028, 7.703], [1.396, 0.926, 5.348], [5.08, 5.308, 6.643], [7.677, 0.388, 16.571], [6.008, 3.612, 11.863], [7.493, 1.018, 7.739], [0.621, 1.297, 11.85], [1.185, 5.408, 11.326], [1.676, 6.366, 6.242], [9.631, 9.551, 12.211], [5.916, 6.085, 13.961], [8.495, 0.376, 10.323], [4.261, 6.503, 5.845], [3.127, 9.607, 9.688], [7.514, 3.454, 11.393], [0.707, 5.04, 6.592], [0.557, 10.313, 12.609], [0.707, 1.94, 7.62], [2.448, 4.173, 16.034], [5.08, 1.998, 7.689], [3.339, 1.202, 11.407], [9.081, 4.654, 22.113], [5.608, 10.153, 20.004], [10.114, 2.515, 15.488], [3.83, 2.067, 23.218], [7.33, 2.068, 23.22], [0.666, 1.965, 17.778], [5.579, 6.016, 23.593], [2.252, 8.946, 17.975], [2.094, 2.139, 19.831], [5.46, 7.432, 19.9], [9.268, 0.055, 16.73], [9.012, 8.722, 18.336], [0.326, 8.79, 21.837], [9.082, 3.212, 23.642], [3.829, 8.79, 21.834], [3.814, 4.966, 17.988], [7.39, 1.885, 17.171], [3.834, 6.068, 21.635], [7.237, 7.561, 18.027], [0.366, 9.549, 18.486], [7.324, 8.789, 21.835], [9.074, 9.902, 22.12], [7.328, 6.07, 21.635], [9.075, 0.768, 23.593], [2.109, 4.87, 19.977], [0.211, 6.104, 19.455], [5.577, 9.906, 22.123], [7.334, 3.54, 21.827], [2.079, 3.209, 23.636], [0.373, 0.851, 19.501], [5.707, 2.161, 19.435], [5.643, 3.66, 18.031], [8.959, 10.128, 19.972], [0.33, 6.07, 21.633], [5.582, 4.656, 22.112], [5.578, 0.771, 23.599], [0.326, 7.313, 23.223], [10.072, 7.053, 17.569], [3.828, 7.314, 23.223], [1.749, 10.282, 16.5], [9.074, 8.458, 23.647], [5.565, 4.911, 19.884], [5.583, 8.737, 18.457], [0.282, 5.616, 15.199], [7.382, 6.074, 19.499], [0.328, 2.067, 23.217], [2.078, 6.014, 23.589], [3.832, 3.538, 21.825], [2.078, 0.767, 23.59], [0.326, 0.819, 21.634], [7.409, 4.598, 18.004], [7.405, 1.051, 19.55], [7.324, 7.314, 23.224], [9.059, 4.937, 20.022], [2.048, 3.516, 18.351], [2.078, 9.901, 22.118], [3.25, 6.063, 16.258], [3.781, 6.283, 19.564], [1.977, 7.318, 19.296], [7.213, 10.074, 18.005], [2.256, 10.132, 19.897], [9.1, 2.092, 19.347], [3.836, 0.819, 21.636], [2.078, 8.457, 23.646], [3.854, 0.997, 19.477], [4.011, 10.047, 18.016], [7.325, 0.82, 21.636], [0.33, 3.539, 21.823], [5.575, 8.461, 23.652], [2.082, 4.653, 22.112], [9.078, 6.016, 23.591], [5.58, 3.214, 23.638], [0.799, 0.006, 14.174], [4.021, 7.504, 17.702], [5.346, 3.549, 16.089], [7.8, 8.299, 14.321], [2.649, 10.4, 14.87], [9.004, 2.146, 11.299], [2.793, 1.709, 14.846], [1.728, 7.456, 16.348], [5.525, 2.126, 12.363], [0.371, 4.615, 18.064], [4.285, 8.49, 12.926], [3.744, 9.077, 14.562], [0.857, 3.775, 14.28], [0.311, 0.903, 16.074], [9.225, 3.295, 17.49], [9.099, 7.425, 19.831], [5.83, 4.765, 13.006], [3.705, 2.333, 17.813], [3.771, 2.775, 15.844], [7.082, 10.05, 15.358]]}, "structure_after_r2SCAN": {"cell_angstrom": [10.5, 10.5, 29.0], "elements": "O O Si O O O O O O Si Si O Si Si Si O O O Si O O O Si O O O Si Si O O Si O O O Si O Si O O Si O O O O O Si O Si O Si Si O O Si Si Si O O O O O Si O O O O Si Si O O O O Hf O O Hf Hf O O Hf O O O Hf O O O O O O O O O Hf O O O Hf Hf O O Hf O Hf O O Hf O Hf O Hf O O O Hf O Hf Hf O O O O O Hf Hf O Hf Hf Hf Hf O O O O O O Hf O O O O Hf O O O O O Lu Ga Lu O O O O Ga O Lu Ga Lu O O O Ga O", "tags": "01111011100000101111101111100001011011100010001001100011011011101101010121122121111122211211222211222111122221212111122222112112111111221122222211111111111111111111", "positions_angstrom": [[4.499, 5.243, 8.172], [2.322, 3.05, 12.505], [10.157, 4.545, 11.266], [6.194, 7.208, 12.912], [1.861, 9.058, 11.842], [5.368, 9.921, 8.002], [5.553, 3.615, 10.213], [8.335, 7.876, 10.328], [6.273, 6.104, 10.075], [0.792, 3.009, 8.823], [7.914, 2.068, 6.549], [8.447, 5.785, 8.682], [2.76, 0.124, 5.808], [0.438, 2.083, 6.038], [7.899, 6.315, 10.097], [2.792, 8.955, 5.395], [3.228, 6.831, 12.406], [7.712, 5.934, 14.368], [0.425, 6.45, 15.703], [8.859, 5.534, 11.181], [2.104, 7.15, 10.012], [0.823, 3.657, 5.654], [1.86, 8.698, 10.249], [5.833, 0.877, 10.013], [1.826, 2.417, 9.894], [10.046, 3.447, 9.869], [2.184, 1.931, 11.423], [3.788, 9.513, 8.196], [1.086, 4.467, 8.104], [6.609, 2.054, 5.544], [2.963, 7.455, 6.226], [3.616, 5.127, 10.529], [4.731, 3.863, 5.918], [10.076, 3.451, 12.428], [5.007, 5.054, 9.73], [4.02, 1.155, 5.39], [2.516, 6.097, 11.178], [9.914, 7.631, 15.246], [0.32, 8.998, 9.762], [8.201, 5.135, 7.225], [9.337, 1.757, 5.795], [6.716, 5.608, 6.656], [5.018, 5.666, 14.749], [8.079, 3.522, 7.253], [2.84, 0.066, 7.428], [6.01, 0.874, 8.418], [5.152, 9.645, 11.951], [5.057, 2.26, 6.076], [9.622, 5.495, 6.455], [9.358, 9.127, 10.497], [4.979, 0.633, 11.413], [3.342, 8.028, 7.703], [1.396, 0.926, 5.348], [5.08, 5.308, 6.643], [7.979, -0.202, 16.282], [6.156, 3.231, 11.705], [7.493, 1.018, 7.739], [0.793, 0.929, 11.858], [1.051, 5.349, 11.379], [1.676, 6.366, 6.242], [9.747, 9.205, 12.186], [6.271, 5.74, 13.696], [8.724, 0.026, 10.174], [4.261, 6.503, 5.845], [3.128, 9.504, 9.668], [7.667, 2.899, 11.421], [0.707, 5.04, 6.592], [0.721, 9.918, 12.558], [0.707, 1.94, 7.62], [2.757, 3.562, 15.588], [5.08, 1.998, 7.689], [3.404, 0.945, 11.23], [9.412, 3.772, 21.741], [5.963, 9.298, 19.652], [10.322, 1.939, 15.346], [4.16, 1.185, 22.846], [7.66, 1.186, 22.848], [0.934, 1.28, 17.552], [5.909, 5.134, 23.221], [2.581, 8.207, 17.685], [2.446, 1.313, 19.488], [5.83, 6.576, 19.527], [9.551, -0.502, 16.61], [9.311, 7.946, 17.884], [0.656, 7.908, 21.465], [9.413, 2.33, 23.27], [4.16, 7.908, 21.462], [4.12, 4.215, 17.595], [7.614, 1.24, 16.978], [4.164, 5.186, 21.263], [7.547, 6.802, 17.648], [0.667, 8.711, 18.167], [7.654, 7.906, 21.463], [9.404, 9.02, 21.748], [7.658, 5.188, 21.263], [9.405, -0.114, 23.22], [2.477, 4.032, 19.635], [0.538, 5.35, 19.102], [5.908, 9.024, 21.751], [7.664, 2.657, 21.454], [2.409, 2.327, 23.264], [0.658, 0.026, 19.156], [5.985, 1.333, 19.116], [5.973, 2.827, 17.643], [9.226, 9.271, 19.576], [0.66, 5.188, 21.261], [5.912, 3.774, 21.739], [5.908, -0.111, 23.227], [0.657, 6.431, 22.851], [10.397, 6.256, 17.255], [4.158, 6.432, 22.851], [2.061, 9.722, 16.364], [9.404, 7.576, 23.275], [5.862, 4.048, 19.515], [5.898, 7.939, 18.1], [0.523, 5.198, 14.748], [7.686, 5.313, 19.128], [0.658, 1.184, 22.845], [2.408, 5.132, 23.217], [4.162, 2.656, 21.453], [2.408, -0.115, 23.218], [0.656, -0.063, 21.262], [7.677, 3.9, 17.63], [7.691, 0.215, 19.214], [7.654, 6.432, 22.852], [9.399, 4.067, 19.58], [2.4, 2.73, 18.031], [2.408, 9.019, 21.746], [3.571, 5.419, 15.937], [4.121, 5.455, 19.215], [2.303, 6.503, 18.965], [7.441, 9.329, 17.556], [2.573, 9.308, 19.55], [9.393, 1.266, 19.14], [4.166, -0.063, 21.264], [2.408, 7.575, 23.274], [4.181, 0.22, 19.122], [4.352, 9.29, 17.678], [7.655, -0.062, 21.264], [0.66, 2.657, 21.451], [5.905, 7.578, 23.28], [2.412, 3.771, 21.739], [9.408, 5.134, 23.219], [5.911, 2.332, 23.266], [0.974, -0.542, 14.121], [4.307, 6.758, 17.41], [5.664, 2.877, 15.693], [8.264, 7.906, 13.9], [2.945, 9.819, 14.761], [9.243, 1.783, 11.155], [3.1, 1.073, 14.42], [2.038, 6.84, 16.033], [5.475, 1.889, 12.344], [0.784, 3.909, 17.678], [4.561, 8.103, 12.8], [4.08, 8.524, 14.494], [0.975, 3.276, 14.145], [0.561, 0.312, 15.863], [9.521, 2.655, 17.447], [9.389, 6.605, 19.433], [6.002, 4.499, 12.691], [4.04, 1.595, 17.417], [4.076, 2.184, 15.368], [7.544, 9.651, 14.904]]}, "run_times": ["melt and quench of 2 cells with the learned potential PET-MAD, 64 runs (164 atoms): 2,019 to 6,539 s each on 4 vCPUs (AMD EPYC, Intel Xeon).", "r²SCAN relaxation, 128 runs (164 atoms): 152 to 1,283 s each on 16 vCPUs (AMD EPYC, Intel Xeon).", "HSE06 single point, 3 runs (164 atoms): 629 to 732 s each on 16 vCPUs (AMD EPYC)."]}